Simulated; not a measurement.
{"formula": "Mo3Rh2Pt2", "space_group": "P-1", "property": "orbital make-up of the electronic states", "method": {"name": "r²SCAN, with Löwdin's projections of the states", "program": "our DFT code", "known_error": "In our tests on 61 crystals, our DFT code and VASP agreed within 0.05 eV on a centre and 1 point on a share nine times in ten, but another choice of orbitals often changes a share by 10 to 60% of itself, and typically moves a centre by 0.1 eV, or by 0.3 for an early metal's d and 0.7 for a metal's p."}, "notes": ["Our DFT code projects the states on free atoms' orbitals, made orthogonal by Löwdin's method, and our own script averages over energy, so counts and shares are approximate.", "A shell's centre is the mean energy of the middle 80% of its filled states, over all its element's atoms, and its marks are the means around their 10% and 90% points. Its count includes its share of the bonds, so a formally empty shell has one too.", "Energies are from the Fermi level, and states are counted down to −12 eV, or −17 for Mo 4d. A shell may have gaps between its marks, so its centre is a mean and needn't be a level. Weight in a distant band can pull a mark far out, and the centre too.", "Densities of states are of both spins, and are converged to about 5%, except beside narrow peaks and in dips. Those at the Fermi level are averaged over about 0.1 eV, so beside a steep edge they take in its tail.", "The rest of the states lies in shells that aren't named, such as most elements' outer s, or in no orbital, as between the atoms. Most metals' empty p shells aren't projected on, so their neighbours' counts and shares take in part of that weight.", "These states are calculated without spin–orbit coupling, which would split Pt 5d."], "values": {"filled_shells": {"Mo 4d": {"electrons_per_atom": 5.1, "centre_eV": -2.83, "lower_mark_eV": -5.8, "upper_mark_eV": -0.5}, "Rh 4d": {"electrons_per_atom": 8.2, "centre_eV": -3.05, "lower_mark_eV": -5.5, "upper_mark_eV": -1.0}, "Pt 5d": {"electrons_per_atom": 8.8, "centre_eV": -4.23, "lower_mark_eV": -6.0, "upper_mark_eV": -1.5}}, "states_at_the_fermi_level_per_eV_per_atom": 0.78, "mean_states_per_eV_per_atom_in_ranges_from_the_fermi_level": {"−1.5 to 0 eV": 0.91, "−0.3 to 0 eV": 0.76, "0 to 0.3 eV": 0.79, "0 to 1.5 eV": 0.85}, "shares_at_the_fermi_level_percent": {"Mo 4d": 48, "Rh 4d": 29, "Pt 5d": 11, "the rest": 11}, "states_at_the_fermi_level_per_eV_per_atom_of_its_element": {"Mo 4d": 0.88, "Rh 4d": 0.8, "Pt 5d": 0.31}}, "structure": {"cell": {"a": 4.733, "b": 4.772, "c": 4.826, "alpha": 99.72, "beta": 99.98, "gamma": 98.79}, "sites": [["Mo", "1a", 0, 0, 0], ["Mo", "2i", 0.4142, 0.7136, 0.8404], ["Rh", "2i", 0.2846, 0.1405, 0.5746], ["Pt", "2i", 0.1531, 0.5723, 0.279]], "relaxed_in": "r²SCAN", "starting_structure": "a calculated one from the Alexandria database"}, "ground_state": {"method": "r²SCAN", "program": "our DFT code", "energy_above_hull_meV_per_atom": 90, "magnetic_order": "none"}, "notes_on_the_results": {"notes": ["Within 1.5 eV of the Fermi level the density of states, per eV and atom and averaged over about 0.1 eV, is highest (1.27) at the lower end of that range. Within 1.5 eV of the Fermi level it is lowest (0.69) at +0.35 eV."]}, "run_times": {"this_property": ["Our DFT code, r²SCAN single point with density of states (7 atoms, 8×8×8 k-mesh, 14×14×14 k-mesh for the density of states): 42 s on 16 vCPUs (AMD EPYC)."]}}